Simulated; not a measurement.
{"material": "amorphous SiO₂/largely crystalline HfO₂ with an oxide layer of 75% La and 25% Rb", "family": "dipole layers between amorphous silica and largely crystalline hafnia", "design": {"dopant": "Rb", "codopant": "La", "share": 75}, "added_cations_1e14_per_cm2": {"La": 5.44, "Rb": 1.81}, "method": "Learned potentials made this structure. NEP89 quenched the two films, and PET-MAD relaxed them, and then, with every mass set to 25 u, melted the middle of the stack at 5000 K, held it at 3200 K for 4.5 ps, cooled it to 1400 K in 9 ps and then to 100 K, and relaxed it. r²SCAN at 500 eV (PAW, Γ point, dipole correction) then relaxed it for up to 12 steps, towards 0.12 eV/Å. Atoms tagged 0 stayed where the potentials put them, and those tagged 2 moved as one body. The undoped stacks' and crystalline oxides' values were calculated beforehand in the DFT code, with the same PAW files. A threshold shift is the vacuum step of a blank, which is the same stack with a layer of HfO₂, less this stack's.", "check_against_measurements": "This method missed its check: for six elements, differences between mean shifts were 0.32 V off, where 0.25 was allowed and predicting no change gives 0.44. That supports a large change's direction, and not its size. The other quantities are unchecked. No measured shift was compared for Rb.", "limits": "There is no silicon channel, gate metal or fixed charge, and the layer was put at the interface by hand. The potentials have no explicit long-range electrostatics. PET-MAD's energies favour large dipoles more than r²SCAN's do, so it probably exaggerates differences between layers. The slab's free faces can set its gap. The melt's height is fixed by an assumed volume for each oxide, which the added thickness mostly repeats.", "note": "This is one small glass. Its step scatters from glass to glass by 0.6 to 1.2 V, depending on the layer, so only the mean of many is a prediction. A state's shares are as the DFT code divides it among the atoms, and another division would give other shares.", "zero_of_the_shifts": "The blank only adds HfO₂ to HfO₂, which should shift nothing, yet its vacuum step lies 0.26 ± 0.05 V from that of the stack with no layer, for an unknown cause. So the zero of these shifts is unsure by about that much, and those from the blank were mostly more negative than the measured ones.", "threshold_shift_of_all_cells_V": {"mean": -1.153, "standard_error": 0.085, "cells": 126, "mean_from_the_stack_with_no_layer": -0.885}, "r2SCAN": {"vacuum_step_hafnia_less_silica_eV": 0.722, "slab_gap_eV": 3.251, "highest_filled_state_shares": {"O": 0.94, "Si": 0.0, "Hf": 0.04, "La": 0.02, "Rb": 0.0}, "lowest_empty_state_shares": {"O": 0.68, "Si": 0.25, "Hf": 0.0, "La": 0.02, "Rb": 0.05}, "threshold_shift_V": -1.998, "largest_force_left_eV_per_angstrom": 0.115, "dopants": {"La": {"effective_coordination_number": 5.16, "oxygen_bond_angstrom": 2.402, "share_of_its_oxygens_on_Si": 0.4, "share_of_its_oxygens_on_Hf": 0.77}, "Rb": {"effective_coordination_number": 8.23, "oxygen_bond_angstrom": 3.139, "share_of_its_oxygens_on_Si": 0.8, "share_of_its_oxygens_on_Hf": 0.2}}, "Si_O_Si_bridges": 43, "oxygens_on_one_Si": 11, "O_O_bonds": 0}, "structure_from_the_learned_potentials": {"cell_angstrom": [10.5, 10.5, 29.0], "elements": "O O O O O O Si O Si Si Si O O O O O Si Si Si O O O O O O Si Si Si O O O Si O O O O Si O O O O Si O O O O Si Si O O Si Si O O Si O O O O O Si Si Si Si O O O Si O O O Si O O Hf O O Hf Hf Hf O O O Hf O O O O Hf O O O Hf O O Hf O O O O Hf O Hf O O Hf O O O O O O Hf Hf Hf O Hf Hf O O O Hf Hf O Hf O O O Hf O Hf O O O O O O O O Hf Hf O O Hf La La Rb La O O La O Rb O O La O O La O O O", "tags": "010001100100101110101101100111011110100001101111011100001100000110101010222211121121122122122121222111221222211122111111122211121211212121222211111111111111111111", "positions_angstrom": [[2.609, 7.785, 8.068], [1.022, 2.872, 11.957], [5.663, 5.964, 8.285], [4.306, 8.141, 6.119], [8.296, 1.01, 5.956], [5.895, 2.668, 16.084], [2.075, 7.723, 14.995], [8.242, 5.737, 7.28], [5.286, 4.387, 8.218], [10.197, 2.404, 11.079], [10.488, 8.053, 6.233], [6.395, 3.799, 7.209], [6.309, 2.34, 11.772], [2.153, 3.563, 5.499], [5.367, 3.691, 9.67], [1.033, 9.361, 9.45], [2.327, 3.69, 11.359], [8.825, 5.439, 5.793], [1.267, 7.632, 9.054], [3.838, 4.085, 7.556], [4.861, 1.099, 9.992], [2.384, 5.16, 12.03], [0.274, 1.742, 5.789], [1.705, 7.392, 13.328], [7.15, 0.378, 13.264], [6.728, 1.001, 6.286], [0.624, 3.317, 6.034], [7.463, 9.67, 14.419], [7.611, 7.158, 9.578], [8.864, 9.441, 9.383], [6.477, 1.127, 7.914], [5.832, 0.129, 9.083], [3.721, 2.885, 11.567], [6.538, 9.654, 10.195], [8.922, 2.136, 12.038], [6.797, 8.0, 7.304], [0.703, 4.357, 9.08], [1.538, 8.068, 5.716], [9.853, 0.628, 7.984], [2.889, 5.972, 6.044], [6.051, 10.086, 5.862], [2.54, 6.824, 11.992], [10.486, 0.922, 10.465], [4.785, 4.361, 5.14], [9.015, 9.404, 14.508], [2.079, 3.724, 9.752], [5.081, 2.543, 10.766], [10.213, 10.266, 9.31], [9.567, 6.902, 5.495], [10.017, 3.591, 9.97], [7.905, 8.598, 10.357], [7.389, 3.22, 15.663], [9.976, 4.324, 5.464], [4.895, 9.647, 8.184], [7.15, 6.618, 8.097], [6.222, 2.207, 5.302], [6.315, 8.498, 14.132], [0.791, 5.932, 9.131], [7.487, 4.775, 5.03], [0.604, 3.731, 7.588], [3.409, 4.463, 6.022], [5.507, 8.925, 6.866], [6.265, 3.812, 5.589], [7.493, 1.911, 12.811], [4.069, 7.268, 12.226], [0.049, 7.833, 7.885], [7.538, 2.918, 14.036], [2.859, 7.511, 6.484], [7.374, 4.83, 15.689], [9.984, 9.557, 5.884], [8.509, 8.561, 11.806], [9.77, 0.587, 6.377], [8.806, 3.577, 21.956], [1.813, 8.828, 21.962], [7.057, 10.242, 22.441], [3.557, 1.182, 23.97], [2.741, 1.297, 16.807], [2.555, 0.842, 14.655], [1.648, 3.433, 19.761], [5.308, 2.329, 23.544], [5.031, 9.738, 17.983], [6.987, 10.084, 20.205], [3.562, 8.873, 23.921], [3.33, 0.504, 18.602], [8.591, 4.93, 18.283], [1.81, 6.106, 22.153], [7.059, 6.433, 23.965], [10.392, 7.557, 19.759], [7.058, 4.992, 22.439], [1.809, 3.578, 21.958], [10.407, 2.584, 18.938], [5.311, 3.575, 21.957], [3.558, 10.241, 22.444], [3.578, 9.663, 20.252], [8.808, 8.826, 21.959], [3.636, 5.692, 18.296], [0.06, 6.432, 23.967], [5.307, 0.854, 22.155], [7.059, 1.183, 23.965], [8.933, 10.256, 18.175], [7.019, 6.29, 18.414], [4.342, 10.294, 14.824], [8.807, 2.33, 23.541], [3.56, 3.624, 23.915], [0.104, 4.746, 20.326], [1.811, 7.577, 23.545], [1.809, 0.856, 22.154], [0.058, 1.184, 23.968], [3.56, 6.431, 23.966], [1.713, 9.822, 18.252], [3.259, 2.729, 14.747], [3.962, 5.086, 16.258], [0.058, 10.243, 22.444], [3.559, 4.992, 22.439], [8.826, 8.868, 19.655], [4.951, 7.039, 19.029], [5.529, 3.499, 19.837], [3.965, 3.064, 16.584], [7.174, 7.584, 19.979], [8.568, 7.56, 17.932], [7.026, 4.88, 20.332], [5.309, 7.578, 23.541], [1.809, 2.329, 23.543], [0.058, 8.874, 23.919], [5.468, 8.74, 19.899], [2.496, 1.706, 19.859], [7.256, 2.427, 19.648], [8.808, 0.853, 22.153], [1.545, 8.662, 19.873], [5.307, 8.826, 21.956], [5.206, 8.959, 16.068], [2.207, 6.99, 18.764], [5.309, 6.104, 22.151], [2.372, 3.996, 17.942], [7.056, 8.875, 23.915], [2.584, 0.006, 12.79], [7.059, 3.626, 23.917], [4.758, 2.069, 18.477], [0.056, 3.625, 23.914], [0.058, 4.993, 22.44], [8.809, 7.578, 23.544], [8.809, 6.105, 22.153], [3.578, 4.602, 20.174], [8.877, 3.668, 19.767], [6.978, 0.95, 17.889], [0.188, 9.593, 13.082], [0.662, 4.132, 14.564], [0.069, 0.862, 17.093], [1.88, 7.47, 10.666], [5.515, 4.646, 18.228], [5.546, 5.914, 14.858], [6.891, 10.129, 15.883], [2.572, 1.087, 8.127], [8.466, 2.345, 16.496], [3.711, 7.686, 15.229], [4.616, 9.493, 12.605], [6.067, 7.182, 16.646], [1.227, 6.668, 15.838], [10.482, 6.314, 17.828], [0.589, 1.145, 14.741], [1.565, 9.26, 15.102], [0.04, 9.978, 20.391]]}, "structure_after_r2SCAN": {"cell_angstrom": [10.5, 10.5, 29.0], "elements": "O O O O O O Si O Si Si Si O O O O O Si Si Si O O O O O O Si Si Si O O O Si O O O O Si O O O O Si O O O O Si Si O O Si Si O O Si O O O O O Si Si Si Si O O O Si O O O Si O O Hf O O Hf Hf Hf O O O Hf O O O O Hf O O O Hf O O Hf O O O O Hf O Hf O O Hf O O O O O O Hf Hf Hf O Hf Hf O O O Hf Hf O Hf O O O Hf O Hf O O O O O O O O Hf Hf O O Hf La La Rb La O O La O Rb O O La O O La O O O", "tags": "010001100100101110101101100111011110100001101111011100001100000110101010222211121121122122122121222111221222211122111111122211121211212121222211111111111111111111", "positions_angstrom": [[2.609, 7.785, 8.068], [0.931, 2.869, 11.935], [5.663, 5.964, 8.285], [4.306, 8.141, 6.119], [8.296, 1.01, 5.956], [5.541, 2.907, 15.711], [1.756, 7.83, 14.856], [8.242, 5.737, 7.28], [5.286, 4.387, 8.218], [10.144, 2.395, 11.027], [10.488, 8.053, 6.233], [6.395, 3.799, 7.209], [6.249, 2.407, 11.713], [2.153, 3.563, 5.499], [5.331, 3.702, 9.659], [1.002, 9.331, 9.456], [2.248, 3.68, 11.388], [8.825, 5.439, 5.793], [1.267, 7.614, 9.053], [3.838, 4.085, 7.556], [4.824, 1.103, 9.967], [2.247, 5.148, 12.041], [0.274, 1.742, 5.789], [1.5, 7.445, 13.194], [7.069, 0.384, 13.098], [6.728, 1.001, 6.286], [0.624, 3.317, 6.034], [7.189, 9.701, 14.305], [7.603, 7.15, 9.568], [8.84, 9.444, 9.378], [6.477, 1.127, 7.914], [5.819, 0.138, 9.081], [3.655, 2.882, 11.535], [6.524, 9.657, 10.163], [8.825, 2.078, 11.881], [6.797, 8.0, 7.304], [0.668, 4.36, 9.084], [1.538, 8.068, 5.716], [9.853, 0.628, 7.984], [2.889, 5.972, 6.044], [6.051, 10.086, 5.862], [2.43, 6.798, 11.995], [10.492, 0.927, 10.413], [4.785, 4.361, 5.14], [8.712, 9.34, 14.516], [2.033, 3.737, 9.766], [5.013, 2.556, 10.741], [10.195, 10.25, 9.307], [9.567, 6.902, 5.495], [9.962, 3.588, 9.922], [7.863, 8.597, 10.336], [7.084, 3.408, 15.431], [9.976, 4.324, 5.464], [4.895, 9.647, 8.184], [7.15, 6.618, 8.097], [6.222, 2.207, 5.302], [6.013, 8.596, 13.922], [0.728, 5.934, 9.116], [7.487, 4.775, 5.03], [0.604, 3.731, 7.588], [3.409, 4.463, 6.022], [5.507, 8.925, 6.866], [6.265, 3.812, 5.589], [7.429, 1.915, 12.715], [3.959, 7.176, 12.307], [0.049, 7.833, 7.885], [7.54, 2.922, 13.912], [2.859, 7.511, 6.484], [7.103, 5.005, 15.284], [9.984, 9.557, 5.884], [8.45, 8.519, 11.78], [9.77, 0.587, 6.377], [8.308, 3.808, 21.628], [1.315, 9.059, 21.634], [6.558, 10.473, 22.113], [3.058, 1.413, 23.642], [2.322, 1.511, 16.501], [2.212, 0.993, 14.421], [1.208, 3.663, 19.452], [4.81, 2.56, 23.216], [4.575, 9.956, 17.713], [6.49, 10.297, 19.877], [3.063, 9.104, 23.593], [2.891, 0.739, 18.31], [8.1, 5.092, 17.981], [1.311, 6.338, 21.825], [6.561, 6.664, 23.637], [9.936, 7.772, 19.5], [6.56, 5.223, 22.111], [1.31, 3.81, 21.63], [9.987, 2.762, 18.671], [4.813, 3.806, 21.629], [3.059, 10.472, 22.116], [3.091, 9.886, 19.939], [8.31, 9.057, 21.631], [3.149, 5.93, 17.914], [-0.439, 6.664, 23.639], [4.808, 1.086, 21.827], [6.56, 1.414, 23.637], [8.47, 10.43, 17.887], [6.549, 6.476, 18.18], [4.003, 10.43, 14.581], [8.309, 2.561, 23.212], [3.061, 3.855, 23.587], [-0.378, 4.968, 19.977], [1.312, 7.808, 23.217], [1.31, 1.087, 21.826], [-0.441, 1.415, 23.64], [3.062, 6.662, 23.638], [1.256, 10.089, 17.959], [2.894, 2.868, 14.416], [3.538, 5.262, 15.881], [-0.44, 10.474, 22.115], [3.06, 5.223, 22.111], [8.35, 9.053, 19.376], [4.474, 7.253, 18.683], [5.026, 3.732, 19.517], [3.6, 3.285, 16.259], [6.677, 7.793, 19.73], [8.102, 7.733, 17.704], [6.51, 5.108, 20.002], [4.811, 7.81, 23.213], [1.31, 2.56, 23.215], [-0.441, 9.105, 23.59], [4.986, 8.931, 19.604], [2.16, 1.988, 19.583], [6.758, 2.653, 19.394], [8.31, 1.084, 21.825], [1.08, 8.896, 19.565], [4.808, 9.058, 21.628], [4.847, 9.099, 15.893], [1.749, 7.236, 18.457], [4.811, 6.335, 21.822], [1.916, 4.219, 17.608], [6.557, 9.106, 23.587], [2.274, 0.098, 12.558], [6.56, 3.857, 23.589], [4.33, 2.291, 18.117], [-0.443, 3.856, 23.586], [-0.44, 5.224, 22.112], [8.311, 7.81, 23.216], [8.311, 6.336, 21.825], [3.1, 4.858, 19.834], [8.421, 3.829, 19.447], [6.526, 1.154, 17.665], [-0.157, 9.696, 13.018], [0.232, 4.295, 14.437], [-0.391, 1.014, 16.84], [1.93, 7.427, 10.598], [5.02, 4.846, 17.878], [5.234, 6.114, 14.537], [6.523, 10.266, 15.677], [2.496, 1.097, 8.289], [8.079, 2.582, 16.41], [3.37, 7.843, 15.122], [4.244, 9.565, 12.466], [5.715, 7.348, 16.399], [0.888, 6.781, 15.675], [10.007, 6.48, 17.612], [0.216, 1.199, 14.408], [1.256, 9.368, 14.914], [-0.441, 10.206, 20.064]]}, "run_times": ["melt and quench of 2 cells with the learned potential PET-MAD, 64 runs (162 atoms): 1,971 to 5,144 s each on 4 vCPUs (AMD EPYC, Intel Xeon).", "r²SCAN relaxation, 126 runs (162 atoms): 99 to 1,410 s each on 16 vCPUs (AMD EPYC, Intel Xeon).", "HSE06 single point, 4 runs (162 atoms): 381 to 1,614 s each on 16 vCPUs (AMD EPYC, Intel Xeon)."]}